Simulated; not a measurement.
{"material": "amorphous SiO₂/largely crystalline HfO₂ with an oxide layer of 50% Dy and 50% Hg", "family": "dipole layers between amorphous silica and largely crystalline hafnia", "design": {"dopant": "Hg", "codopant": "Dy", "share": 50}, "added_cations_1e14_per_cm2": {"Dy": 3.63, "Hg": 3.63}, "method": "Learned potentials made this structure. NEP89 quenched the two films, and PET-MAD relaxed them, and then, with every mass set to 25 u, melted the middle of the stack at 5000 K, held it at 3200 K for 4.5 ps, cooled it to 1400 K in 9 ps and then to 100 K, and relaxed it. r²SCAN in our DFT code at 500 eV (PAW, Γ point, dipole correction) then relaxed it for up to 12 steps, towards 0.12 eV/Å. Atoms tagged 0 stayed where the potentials put them, and those tagged 2 moved as one body. The undoped stacks' and crystalline oxides' values were calculated beforehand in our DFT code, with the same PAW files. A threshold shift is the vacuum step of a blank, which is the same stack with a layer of HfO₂, less this stack's. The learned potential is poor for open 4f shells, so it melted Y in place of Dy, and only the DFT relaxation tells the two apart. There Dy is trivalent, with its 4f electrons held in the core, so their levels are left out of the gap.", "check_against_measurements": "This method missed its check: for six elements, differences between mean shifts were 0.32 V off, where 0.25 was allowed and predicting no change gives 0.44. That supports a large change's direction, and not its size. The other quantities are unchecked. Measured with Dy alone, in other stacks: about −0.25 V from a 1 nm cap, of which an unknown share reached the interface (Van Elshocht et al., Journal of Vacuum Science and Technology B 27, 209, 2009). No measured shift was compared for Hg.", "limits": "There is no silicon channel, gate metal or fixed charge, and the layer was put at the interface by hand. The potentials have no explicit long-range electrostatics. PET-MAD's energies favour large dipoles more than r²SCAN's do, so it probably exaggerates differences between layers. The slab's free faces can set its gap. The melt's height is fixed by an assumed volume for each oxide, which the added thickness mostly repeats.", "note": "This is one small glass. Its step scatters from glass to glass by 0.6 to 1.2 V, depending on the layer, so only the mean of many is a prediction. A state's shares are as our DFT code divides it among the atoms, and another division would give other shares.", "caution": "Some of these results are doubtful; see the notes after them.", "zero_of_the_shifts": "The blank only adds HfO₂ to HfO₂, which should shift nothing, yet its vacuum step lies 0.26 ± 0.05 V from that of the stack with no layer, for an unknown cause. So the zero of these shifts is unsure by about that much, and those from the blank were mostly more negative than the measured ones.", "r2SCAN": {"vacuum_step_hafnia_less_silica_eV": -1.155, "slab_gap_eV": 3.041, "highest_filled_state_shares": {"O": 0.89, "Si": 0.0, "Hf": 0.02, "Dy": 0.01, "Hg": 0.08}, "lowest_empty_state_shares": {"O": 0.51, "Si": 0.03, "Hf": 0.07, "Dy": 0.02, "Hg": 0.37}, "threshold_shift_V": -0.273, "largest_force_left_eV_per_angstrom": 0.116, "dopants": {"Dy": {"effective_coordination_number": 5.36, "oxygen_bond_angstrom": 2.232, "share_of_its_oxygens_on_Si": 0.5, "share_of_its_oxygens_on_Hf": 0.64}, "Hg": {"effective_coordination_number": 2.51, "oxygen_bond_angstrom": 2.064, "share_of_its_oxygens_on_Si": 0.5, "share_of_its_oxygens_on_Hf": 0.5}}, "Si_O_Si_bridges": 39, "oxygens_on_one_Si": 18, "O_O_bonds": 0}, "structure_from_the_learned_potentials": {"cell_angstrom": [10.5, 10.5, 29.0], "elements": "O Si Si Si O O O Si O O O Si Si O Si O Si Si Si O Si O O Si O O O Si Si O O O O O Si O O Si O O Si O O O O Si O O Si O O O O Si O Si O O O Si Si O O Si O O O O O O O O O O O O O O O Hf O O O Hf O O O Hf O O Hf O Hf O O O O Hf O O O Hf O O Hf O O Hf Hf Hf O O O Hf O Hf O O O O O Hf Hf Hf Hf O O O Hf Hf O O Hf O O O Hf Hf Hf O Hf O O O Dy Hg O O Dy O O O Dy Hg O Hg Hg O O Dy O O", "tags": "001111000001101110010001101001100011101001111100110101001111100011011110122121111112121212212111211222211221211221212212121221111222122211212221111111111111111111", "positions_angstrom": [[3.377, 3.662, 5.919], [4.443, 4.417, 6.903], [6.877, 6.258, 9.104], [0.31, 3.285, 16.931], [10.276, 9.74, 11.51], [2.946, 6.437, 15.26], [4.053, 10.207, 8.368], [3.452, 9.07, 7.365], [10.32, 10.194, 5.733], [0.429, 7.787, 7.016], [9.6, 4.135, 7.231], [1.839, 0.8, 11.277], [4.118, 9.993, 9.971], [0.727, 4.237, 5.276], [4.596, 0.681, 14.349], [2.679, 10.034, 10.737], [0.268, 8.176, 11.433], [1.226, 7.245, 8.365], [0.24, 4.218, 8.349], [0.528, 3.446, 15.383], [5.361, 7.169, 6.848], [0.87, 9.965, 8.188], [9.397, 2.346, 5.242], [9.151, 0.446, 11.282], [0.866, 1.224, 10.044], [4.699, 8.564, 6.461], [7.752, 6.823, 10.348], [9.644, 3.925, 5.644], [10.428, 0.563, 8.863], [0.721, 7.756, 9.903], [9.017, 0.288, 9.645], [4.219, 6.012, 6.78], [7.773, 5.666, 7.875], [6.551, 6.678, 5.856], [9.943, 3.59, 11.412], [4.988, 3.346, 11.047], [10.197, 3.761, 9.793], [0.819, 9.331, 6.688], [6.856, 9.446, 17.987], [2.749, 7.837, 8.203], [1.814, 3.294, 6.122], [4.559, 6.853, 12.817], [9.562, 2.43, 17.534], [3.858, 1.937, 15.046], [3.132, 4.389, 13.831], [3.863, 5.042, 15.115], [6.019, 4.172, 6.511], [0.948, 5.666, 8.461], [4.498, 1.905, 11.477], [4.938, 0.852, 10.342], [9.992, 1.498, 7.61], [0.732, 3.882, 12.321], [1.41, 1.772, 5.712], [4.506, 4.478, 9.941], [2.364, 9.515, 6.237], [7.235, 5.285, 6.366], [1.421, 8.053, 12.596], [0.381, 4.879, 17.5], [9.418, 2.015, 11.689], [8.305, 6.24, 11.794], [5.781, 6.66, 13.811], [4.112, 3.984, 8.428], [5.928, 7.349, 8.375], [10.37, 1.303, 6.028], [5.954, 5.164, 9.782], [8.723, 4.672, 11.741], [1.483, 3.366, 7.72], [7.224, 6.544, 13.009], [4.856, 8.658, 10.478], [5.457, 5.304, 14.738], [3.311, 5.338, 10.533], [8.346, 4.826, 5.249], [5.155, 9.161, 19.815], [3.522, 5.396, 21.94], [0.02, 0.145, 21.937], [6.758, 1.504, 18.016], [7.02, 7.924, 21.75], [3.69, 1.55, 18.254], [6.832, 3.984, 17.758], [3.556, 7.896, 19.622], [5.291, 6.668, 20.05], [10.006, 6.645, 15.325], [3.799, 7.22, 17.706], [0.022, 3.922, 23.326], [1.782, 1.445, 20.178], [8.77, 2.629, 23.697], [8.937, 6.683, 20.133], [1.771, 1.259, 22.22], [1.47, 4.066, 19.881], [5.27, 7.881, 23.706], [3.522, 3.921, 23.323], [3.663, 9.82, 14.367], [5.273, 1.258, 22.22], [9.735, 9.662, 14.624], [1.67, 6.856, 20.134], [9.208, 3.999, 19.677], [3.52, 2.67, 21.737], [5.278, 0.182, 18.518], [7.89, 10.482, 12.175], [1.775, 5.069, 23.757], [3.521, 0.143, 21.934], [8.771, 6.514, 22.237], [1.77, 2.628, 23.691], [1.466, 0.648, 15.694], [10.491, 5.501, 19.497], [8.771, 10.325, 23.754], [0.022, 5.398, 21.945], [2.072, 0.429, 17.616], [0.02, 9.178, 23.333], [1.141, 9.707, 14.344], [3.868, 4.416, 16.597], [5.271, 2.627, 23.692], [0.014, 2.674, 21.739], [7.069, 8.074, 19.544], [5.272, 5.068, 23.756], [0.258, 8.675, 19.655], [0.012, 7.925, 21.751], [8.768, 7.882, 23.712], [8.808, 9.192, 19.622], [7.02, 2.672, 21.738], [2.209, 9.32, 19.173], [8.77, 1.262, 22.223], [6.912, 2.89, 19.507], [5.273, 6.51, 22.234], [7.022, 3.921, 23.325], [8.67, 1.482, 20.012], [5.453, 1.427, 20.152], [0.211, 7.36, 18.12], [1.061, 6.635, 16.415], [3.521, 9.177, 23.329], [7.023, 5.397, 21.942], [1.772, 10.324, 23.751], [10.498, 2.378, 19.577], [5.27, 10.324, 23.752], [1.768, 7.882, 23.704], [8.773, 5.07, 23.758], [3.928, 8.331, 15.869], [3.173, 2.928, 19.668], [7.021, 9.176, 23.332], [3.919, 9.87, 17.141], [1.771, 6.511, 22.234], [7.022, 0.144, 21.937], [3.519, 7.922, 21.749], [7.03, 6.804, 17.966], [2.657, 6.064, 12.36], [8.396, 6.705, 16.526], [2.869, 2.051, 11.536], [0.219, 0.046, 18.504], [8.593, 0.292, 18.058], [1.775, 8.502, 15.914], [4.999, 1.196, 12.843], [1.463, 2.508, 17.85], [5.283, 5.464, 18.1], [5.595, 2.76, 16.327], [9.604, 7.182, 11.989], [6.5, 9.318, 11.356], [7.848, 10.274, 14.719], [1.363, 0.659, 12.844], [4.96, 3.879, 19.584], [1.816, 2.638, 13.937], [6.014, 0.489, 15.168], [5.718, 7.814, 14.992]]}, "structure_after_r2SCAN": {"cell_angstrom": [10.5, 10.5, 29.0], "elements": "O Si Si Si O O O Si O O O Si Si O Si O Si Si Si O Si O O Si O O O Si Si O O O O O Si O O Si O O Si O O O O Si O O Si O O O O Si O Si O O O Si Si O O Si O O O O O O O O O O O O O O O Hf O O O Hf O O O Hf O O Hf O Hf O O O O Hf O O O Hf O O Hf O O Hf Hf Hf O O O Hf O Hf O O O O O Hf Hf Hf Hf O O O Hf Hf O O Hf O O O Hf Hf Hf O Hf O O O Dy Hg O O Dy O O O Dy Hg O Hg Hg O O Dy O O", "tags": "001111000001101110010001101001100011101001111100110101001111100011011110122121111112121212212111211222211221211221212212121221111222122211212221111111111111111111", "positions_angstrom": [[3.377, 3.662, 5.919], [4.443, 4.417, 6.903], [6.905, 6.283, 9.097], [0.517, 3.47, 16.549], [10.274, 9.707, 11.553], [3.06, 6.55, 14.946], [4.053, 10.207, 8.368], [3.452, 9.07, 7.365], [10.32, 10.194, 5.733], [0.429, 7.787, 7.016], [9.6, 4.135, 7.231], [1.94, 0.856, 11.171], [4.188, 9.974, 9.952], [0.727, 4.237, 5.276], [4.794, 0.765, 14.198], [2.746, 10.05, 10.694], [0.331, 8.176, 11.416], [1.226, 7.245, 8.365], [0.24, 4.218, 8.349], [0.65, 3.652, 14.997], [5.361, 7.169, 6.848], [0.87, 9.965, 8.188], [9.397, 2.346, 5.242], [9.186, 0.434, 11.298], [0.911, 1.248, 9.991], [4.699, 8.564, 6.461], [7.852, 6.802, 10.307], [9.644, 3.925, 5.644], [10.428, 0.563, 8.863], [0.74, 7.781, 9.88], [9.046, 0.265, 9.667], [4.219, 6.012, 6.78], [7.773, 5.666, 7.875], [6.551, 6.678, 5.856], [10.018, 3.552, 11.383], [5.122, 3.354, 10.939], [10.185, 3.722, 9.761], [0.819, 9.331, 6.688], [7.193, 9.599, 17.538], [2.749, 7.837, 8.203], [1.814, 3.294, 6.122], [4.683, 6.759, 12.642], [9.804, 2.603, 17.174], [4.139, 2.054, 14.937], [3.329, 4.396, 13.732], [3.943, 5.138, 15.024], [6.019, 4.172, 6.511], [0.948, 5.666, 8.461], [4.664, 1.918, 11.375], [5.065, 0.805, 10.289], [9.992, 1.498, 7.61], [0.869, 3.827, 12.191], [1.41, 1.772, 5.712], [4.539, 4.5, 9.916], [2.364, 9.515, 6.237], [7.235, 5.285, 6.366], [1.512, 8.108, 12.547], [0.583, 5.053, 17.119], [9.46, 1.997, 11.683], [8.418, 6.201, 11.739], [5.89, 6.695, 13.661], [4.112, 3.984, 8.428], [5.928, 7.349, 8.375], [10.37, 1.303, 6.028], [5.958, 5.235, 9.788], [8.815, 4.634, 11.738], [1.483, 3.366, 7.72], [7.351, 6.499, 12.945], [4.912, 8.637, 10.463], [5.553, 5.472, 14.763], [3.316, 5.299, 10.518], [8.346, 4.826, 5.249], [5.498, 9.38, 19.377], [3.873, 5.618, 21.503], [0.372, 0.367, 21.5], [7.141, 1.672, 17.592], [7.372, 8.145, 21.312], [4.042, 1.782, 17.878], [7.098, 4.138, 17.231], [3.889, 8.131, 19.212], [5.621, 6.883, 19.62], [10.259, 6.801, 14.881], [4.107, 7.395, 17.32], [0.373, 4.144, 22.888], [2.152, 1.684, 19.714], [9.121, 2.85, 23.26], [9.25, 6.897, 19.717], [2.122, 1.48, 21.782], [1.797, 4.294, 19.45], [5.622, 8.102, 23.268], [3.873, 4.142, 22.885], [3.789, 9.985, 14.059], [5.624, 1.479, 21.782], [9.867, 9.773, 14.759], [2.014, 7.069, 19.708], [9.506, 4.193, 19.272], [3.871, 2.891, 21.299], [5.638, 0.388, 18.071], [7.916, 10.472, 12.178], [2.126, 5.29, 23.319], [3.872, 0.364, 21.497], [9.122, 6.736, 21.8], [2.122, 2.85, 23.253], [1.697, 0.827, 15.4], [10.796, 5.701, 19.11], [9.123, 10.546, 23.316], [0.373, 5.62, 21.507], [2.394, 0.668, 17.342], [0.372, 9.399, 22.895], [1.216, 9.811, 14.176], [3.867, 4.604, 16.53], [5.623, 2.849, 23.254], [0.365, 2.895, 21.301], [7.403, 8.27, 19.112], [5.623, 5.289, 23.318], [0.57, 8.882, 19.268], [0.364, 8.146, 21.314], [9.12, 8.103, 23.274], [9.123, 9.397, 19.209], [7.371, 2.893, 21.3], [2.52, 9.55, 18.836], [9.122, 1.483, 21.785], [7.28, 3.065, 19.068], [5.625, 6.731, 21.796], [7.374, 4.142, 22.888], [9.003, 1.664, 19.6], [5.861, 1.609, 19.712], [0.473, 7.545, 17.75], [1.244, 6.766, 16.058], [3.873, 9.398, 22.892], [7.375, 5.618, 21.504], [2.124, 10.545, 23.313], [10.812, 2.562, 19.171], [5.622, 10.545, 23.314], [2.12, 8.103, 23.266], [9.124, 5.291, 23.32], [4.097, 8.506, 15.568], [3.514, 3.209, 19.229], [7.373, 9.397, 22.894], [4.153, 10.042, 16.822], [2.123, 6.732, 21.796], [7.374, 0.365, 21.5], [3.87, 8.143, 21.311], [7.35, 6.954, 17.563], [2.701, 6.065, 12.336], [8.662, 6.86, 16.093], [3.032, 2.041, 11.461], [0.542, 0.281, 18.186], [8.949, 0.452, 17.611], [1.99, 8.652, 15.653], [5.27, 1.336, 12.746], [1.721, 2.721, 17.413], [5.586, 5.662, 17.697], [5.825, 2.976, 15.974], [9.724, 7.121, 11.949], [6.539, 9.284, 11.38], [7.942, 10.233, 14.668], [1.38, 0.739, 12.69], [5.353, 4.085, 19.195], [2.027, 2.633, 13.798], [6.12, 0.422, 15.07], [5.872, 7.986, 14.666]]}, "notes_on_the_results": {"known_limit": "Where our DFT code holds a lanthanide's 4f shell in the core, it uses pslibrary's PAW files with an added f projector. That projector was set by agreement with VASP, so a repeat in VASP isn't wholly independent. "}, "run_times": ["melt and quench of 2 cells with the learned potential PET-MAD, 64 runs (162 atoms): 2,277 to 5,205 s each on 4 vCPUs (AMD EPYC, Intel Xeon).", "r²SCAN relaxation in our DFT code, 122 runs (162 atoms): 187 to 1,549 s each on 16 vCPUs (AMD EPYC, Intel Xeon).", "HSE06 single point in our DFT code, 3 runs (162 atoms): 560 to 1,473 s each on 16 vCPUs (AMD EPYC, Intel Xeon)."]}